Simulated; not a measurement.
{"formula": "Ag2PbZrCl8", "space_group": "P-1", "property": "band gap", "method": {"name": "HSE06, without phonons or spin–orbit coupling, but for the values that name the coupling", "program": "dft", "known_error": "In our tests on nine compounds of Cu with an early transition metal, HSE06 was usually too wide, by 0.3 eV on average, and in two such oxides of Ag it was within 0.25."}, "notes": ["The change that spin–orbit coupling makes to the gap is from HSE06 made self-consistent with it.", "In our tests on five halides of Tl or Pb, HSE06's gap with the coupling was 0.4 to 1.0 eV narrower than the measured one.", "Coordinates of k are in the reciprocal axes of the conventional cell."], "caution": "The crystal's structure or ground state is in some doubt; see the notes after the results.", "values": {"band_gap_eV": 3.16, "gap_type": "direct", "valence_top_at": "zone-boundary point k = (0, 0.5, 0.5)", "conduction_bottom_at": "zone-boundary point k = (0, 0.5, 0.5)", "least_direct_gap_eV": 3.16, "band_gap_with_spin_orbit_eV": 3.02, "least_direct_gap_with_spin_orbit_eV": 3.02}, "structure": {"cell": {"a": 6.472, "b": 6.311, "c": 8.265, "alpha": 69.72, "beta": 88.46, "gamma": 78.96}, "sites": [["Ag", "2i", 0.4875, 0.2747, 0.2076], ["Pb", "1a", 0, 0, 0], ["Zr", "1b", 0, 0, 0.5], ["Cl", "2i", 0.0623, 0.2837, 0.2104], ["Cl", "2i", 0.1337, 0.2249, 0.6521], ["Cl", "2i", 0.3558, 0.7792, 0.501], ["Cl", "2i", 0.4135, 0.7398, 0.0849]], "relaxed_in": "r²SCAN+rVV10", "starting_structure": "a calculated one from the Alexandria database"}, "ground_state": {"method": "r²SCAN+rVV10", "program": "dft", "energy_above_hull_meV_per_atom": 45, "band_gap_eV": 2.25, "band_gap_with_spin_orbit_eV": 2.15, "magnetic_order": "none"}, "notes_on_the_results": {"notes": ["The valence bands are as high at a point near k = (−0.22, 0.31, 0.53), to within 0.01 eV.", "The remaining notes are on the crystal's structure and ground state.", "The crystal's relaxation moved far from the starting structure."]}, "run_times": {"this_property": ["HSE06 single point with band energies, 2 runs (12 atoms): 12 s (12 k-points, bands at 2 k-points) and 27 s (40 k-points, bands at 7 k-points) on 16 vCPUs (Intel Xeon).", "HSE06+SOC single point with band energies (12 atoms, 12 k-points, bands at 2 k-points): 99 s on 16 vCPUs (Intel Xeon).", "Together these used 37 vCPU-minutes."]}}